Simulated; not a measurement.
{"formula": "C22H22CuN8O4", "space_group": "P-1", "property": "orbital make-up of the electronic states", "method": {"name": "r²SCAN+rVV10, with Löwdin's projections of the states", "program": "our DFT code", "known_error": "In our tests on 61 crystals, our DFT code and VASP agreed within 0.05 eV on a centre and 1 point on a share nine times in ten, but another choice of orbitals often changes a share by 10 to 60% of itself, and typically moves a centre by 0.1 eV, or by 0.3 for an early metal's d and 0.7 for a metal's p."}, "notes": ["Our DFT code projects the states on free atoms' orbitals, made orthogonal by Löwdin's method, and our own script averages over energy, so counts and shares are approximate.", "A shell's centre is the mean energy of the middle 80% of its filled states, over all its element's atoms, and its marks are the means around their 10% and 90% points. Its count includes its share of the bonds, so a formally empty shell has one too.", "Energies are from the valence-band top, and states are counted down to −12 eV. A shell may have gaps between its marks, so its centre is a mean and needn't be a level. Weight in a distant band can pull a mark far out, and the centre too.", "The shares of the highest filled and the lowest empty state are means over any states that are degenerate with them. Those within 0.3 eV can differ, since a flatter band nearby can outweigh that state.", "The rest of the states lies in shells that aren't named, such as most elements' outer s, or in no orbital, as between the atoms. Most metals' empty p shells aren't projected on, so their neighbours' counts and shares take in part of that weight.", "The remaining notes are on the crystal's structure and ground state.", "Without a U, the gap in r²SCAN+rVV10 of a compound with moments on an open d shell can be several times too narrow.", "r²SCAN+rVV10 can choose the wrong magnetic order, or give one to a crystal that really has none."], "caution": "Some of these results are doubtful; see the notes after them.", "values": {"filled_shells": {"Cu 3d": {"electrons_per_atom": 9.3, "centre_eV": -2.7, "lower_mark_eV": -5.1, "upper_mark_eV": -1.2}, "C 2p": {"electrons_per_atom": 2.6, "centre_eV": -5.87, "lower_mark_eV": -9.8, "upper_mark_eV": -2.2}, "O 2p": {"electrons_per_atom": 4.0, "centre_eV": -5.84, "lower_mark_eV": -9.1, "upper_mark_eV": -2.5}, "N 2p": {"electrons_per_atom": 3.7, "centre_eV": -4.78, "lower_mark_eV": -9.9, "upper_mark_eV": -1.2}, "H 1s": {"electrons_per_atom": 0.6, "centre_eV": -6.3, "lower_mark_eV": -10.1, "upper_mark_eV": -3.8}}, "shares_within_0.3_eV_of_the_valence_band_top_percent": {"N 2p": 48, "Cu 3d": 23, "C 2p": 15, "O 2p": 3, "H 1s": 1, "the rest": 10}, "shares_within_0.3_eV_of_the_conduction_band_bottom_percent": {"Cu 3d": 55, "N 2p": 25, "C 2p": 3, "O 2p": 1, "H 1s": 1, "the rest": 16}, "shares_of_the_highest_filled_state_percent": {"N 2p": 42, "Cu 3d": 31, "C 2p": 8, "O 2p": 2, "H 1s": 1, "the rest": 16}, "shares_of_the_lowest_empty_state_percent": {"Cu 3d": 54, "N 2p": 25, "C 2p": 4, "O 2p": 1, "H 1s": 1, "the rest": 16}, "other_spins_edge_below_the_valence_band_top_eV": 0.23, "other_spins_edge_above_the_conduction_band_bottom_eV": 0.67, "top_and_bottom_have_opposite_spins": true}, "structure": {"cell": {"a": 4.876, "b": 10.882, "c": 11.55, "alpha": 113.38, "beta": 102.51, "gamma": 89.67}, "sites": [["Cu", "1a", 0, 0, 0], ["C", "2i", 0.0595, 0.3452, 0.805], ["C", "2i", 0.1109, 0.2706, 0.6829], ["C", "2i", 0.1916, 0.9158, 0.3486], ["C", "2i", 0.192, 0.4737, 0.8769], ["C", "2i", 0.3042, 0.9205, 0.7886], ["C", "2i", 0.2922, 0.3271, 0.6342], ["C", "2i", 0.3765, 0.5297, 0.8303], ["C", "2i", 0.3605, 0.8176, 0.6657], ["C", "2i", 0.4075, 0.1395, 0.936], ["C", "2i", 0.425, 0.4546, 0.7072], ["C", "2i", 0.4851, 0.3372, 0.0921], ["O", "2i", -0.0027, 0.1443, 0.6055], ["O", "2i", 0.4289, 0.7418, 0.0168], ["N", "2i", 0.1261, 0.8907, 0.8457], ["N", "2i", 0.2323, 0.1504, 0.0123], ["N", "2i", 0.2829, 0.2769, 0.1121], ["N", "2i", 0.449, 0.0411, 0.831], ["H", "2i", 0.0813, 0.6965, 0.1564], ["H", "2i", 0.0887, 0.9205, 0.257], ["H", "2i", 0.041, 0.7938, 0.8017], ["H", "2i", 0.1562, 0.5323, 0.9719], ["H", "2i", 0.2524, 1.0167, 0.4235], ["H", "2i", 0.2669, 0.7176, 0.6428], ["H", "2i", 0.3771, 0.86, 0.3355], ["H", "2i", 0.2742, 0.8472, 0.5859], ["H", "2i", 0.3276, 0.2678, 0.539], ["H", "2i", 0.4119, 0.1845, 0.3241], ["H", "2i", 0.4312, 0.5028, 0.3295]], "relaxed_in": "r²SCAN+rVV10", "starting_structure": "a measured one from the Crystallography Open Database"}, "ground_state": {"method": "r²SCAN+rVV10", "program": "our DFT code", "energy_above_hull_meV_per_atom": 243, "magnetic_order": "ferromagnetic", "kind_of_order_is_decided_in_this_method": false}, "notes_on_the_results": {"notes": ["What a shell has below the lowest energy that is counted, as in the 2s bands of N, O and F, is left out, so its count can be short. That limit may run through a band here, so the marks and centres of H 1s may depend on it.", "The remaining notes are on the crystal's structure and ground state.", "Its volume ends 6% smaller than in the measured structure from which it began. The calculation leaves out thermal and zero-point expansion.", "The magnetic order is undecided, since the lowest states are too close to rank with confidence."]}, "run_times": {"this_property": ["Our DFT code, r²SCAN+rVV10 single point with density of states (57 atoms, 54 k-points, 432-point k-mesh for the density of states, spin-polarised): 4.7 min on 16 vCPUs (AMD EPYC)."]}}